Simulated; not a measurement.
{"material": "amorphous Zn₀.₉Hf₀.₁O₁.₁ on 4H-SiC", "family": "amorphous insulators on GaN and silicon carbide", "design": {"channel": "4H-SiC", "host": "Zn", "guest": "Hf", "share": 0.1, "nitrogen": 0}, "what": "one periodic stack of amorphous Zn₀.₉Hf₀.₁O₁.₁ and 4H-SiC(0001), with two interfaces", "formula": "Hf6Zn54C120H24O78Si120", "method": "Quenched from the melt with the learned potential PET-MAD, and partly relaxed in r²SCAN with the channel's inner planes held. The barriers use this stack's line-up, HSE06 edges for the channel, and dielectric-dependent PBE0 edges for the vibrating glass. The channel is two mirrored halves, whose backs are capped with hydrogen and face each other across a gap.", "check_against_measurements": {"summary": "Barriers for holes were compared with 18 photoemission values from three groups, mostly of simple oxides on GaN. A change of insulator within one group's values was 0.63 eV off, against 1.03 eV for predicting no change, but among the metal oxides alone it was hardly better than predicting no change. Barriers for electrons failed the same check (1.6 eV off, no better than no change), and oxynitrides, the interface's own dipole and the other properties are unchecked.", "properties": {"barrier for holes": {"bar": "missed, with an error in a change of 0.63 eV, where 0.5 was allowed and predicting no change gives 1.03", "least_change_taken_as_resolved": "0.65 eV"}}, "failed": {"barrier for electrons": "an error in a change of 1.63 eV, against a bar of 0.50 and 1.60 for predicting no change"}}, "known_limit": "Against 12 measured cases on GaN and SiC, ten of this method's conduction edges were within about 0.8 eV, as often high as low. MgO's was about 3 eV too low, and that of an oxide of Al and Ti 1.5 eV too high. So a change in the barrier for electrons between insulators was no better than predicting none.", "caveats": ["By our own rule, a cell is partly crystallised if its cations' strongest Bragg peak is over half a perfect crystal's. Glassy ones have 0.15 to 0.4 of it, and some lie between.", "The hybrid's gaps of these glasses can miss those of real films by about 2 eV either way. Silica's is 9.9 eV against a measured 8.9 (Afanas'ev and Stesmans, 2000), and MgO's barriers on GaN are 2.3 eV for holes and 0.1 for electrons, against a measured 1.2 and 2.8 (Supardan and colleagues, 2019)."], "quench_ps": 13.8, "partly_crystallised": false, "strongest_bragg_peak_of_the_cations": 0.283, "barriers_ev": {"electrons": -1.282, "holes": 1.524}, "r2scan_gap_at_one_k_point_ev": 1.896, "largest_force_left_ev_angstrom": 0.084, "structure_from_learned_potential": {"lattice_angstrom": [[9.228, 5.328, 0.0], [-9.228, 5.328, 0.0], [0.0, 0.0, 47.373]], "sites_fractional": [["Si", 0.999, 0.5037, 0.5793], ["Si", 0.1628, 0.8358, 0.5795], ["Si", 0.9966, 0.0033, 0.5772], ["Si", 0.1689, 0.3396, 0.578], ["Si", 0.3331, 0.6721, 0.5773], ["Si", 0.3327, 0.172, 0.5792], ["Si", 0.5002, 0.5037, 0.5791], ["Si", 0.6657, 0.8367, 0.5786], ["Si", 0.4981, 0.0041, 0.5783], ["Si", 0.6668, 0.3358, 0.5791], ["Si", 0.8331, 0.6688, 0.5798], ["Si", 0.8337, 0.173, 0.5787], ["C", 0.1645, 0.6697, 0.5655], ["C", 0.33, 0.0029, 0.5659], ["C", 0.166, 0.1706, 0.5652], ["C", 0.3353, 0.5048, 0.5651], ["C", 0.5, 0.8374, 0.5649], ["C", 0.501, 0.3371, 0.5658], ["C", 0.6673, 0.6693, 0.566], ["C", 0.8307, 0.004, 0.565], ["C", 0.6662, 0.1707, 0.5653], ["C", 0.8328, 0.5027, 0.5661], ["C", 0.9972, 0.8351, 0.5655], ["C", 0.0015, 0.3388, 0.5655], ["Si", 0.166, 0.6671, 0.5255], ["Si", 0.3324, 0.0004, 0.5258], ["Si", 0.1667, 0.1673, 0.5254], ["Si", 0.3338, 0.5007, 0.5253], ["Si", 0.5002, 0.8341, 0.5253], ["Si", 0.5003, 0.3339, 0.5257], ["Si", 0.6669, 0.667, 0.5258], ["Si", 0.8325, 0.0006, 0.5253], ["Si", 0.6665, 0.1674, 0.5255], ["Si", 0.8332, 0.5004, 0.5257], ["Si", 0.9993, 0.8332, 0.5255], ["Si", 0.0002, 0.3344, 0.5255], ["C", 0.1667, 0.5, 0.5122], ["C", 0.3333, 0.8333, 0.5122], ["C", 0.1667, 1.0, 0.5122], ["C", 0.3333, 0.3333, 0.5122], ["C", 0.5, 0.6667, 0.5122], ["C", 0.5, 0.1667, 0.5122], ["C", 0.6667, 0.5, 0.5122], ["C", 0.8333, 0.8333, 0.5122], ["C", 0.6667, 1.0, 0.5122], ["C", 0.8333, 0.3333, 0.5122], ["C", 0.0, 0.6667, 0.5122], ["C", 0.0, 0.1667, 0.5122], ["Si", 0.1667, 0.5, 0.4722], ["Si", 0.3333, 0.8333, 0.4722], ["Si", 0.1667, 1.0, 0.4722], ["Si", 0.3333, 0.3333, 0.4722], ["Si", 0.5, 0.6667, 0.4722], ["Si", 0.5, 0.1667, 0.4722], ["Si", 0.6667, 0.5, 0.4722], ["Si", 0.8333, 0.8333, 0.4722], ["Si", 0.6667, 1.0, 0.4722], ["Si", 0.8333, 0.3333, 0.4722], ["Si", 0.0, 0.6667, 0.4722], ["Si", 0.0, 0.1667, 0.4722], ["C", 0.1667, 0.6667, 0.4589], ["C", 0.3333, 0.0, 0.4589], ["C", 0.1667, 0.1667, 0.4589], ["C", 0.3333, 0.5, 0.4589], ["C", 0.5, 0.8333, 0.4589], ["C", 0.5, 0.3333, 0.4589], ["C", 0.6667, 0.6667, 0.4589], ["C", 0.8333, 0.0, 0.4589], ["C", 0.6667, 0.1667, 0.4589], ["C", 0.8333, 0.5, 0.4589], ["C", 0.0, 0.8333, 0.4589], ["C", 0.0, 0.3333, 0.4589], ["Si", 0.1667, 0.6667, 0.419], ["Si", 0.3333, 0.0, 0.419], ["Si", 0.1667, 0.1667, 0.419], ["Si", 0.3333, 0.5, 0.419], ["Si", 0.5, 0.8333, 0.419], ["Si", 0.5, 0.3333, 0.419], ["Si", 0.6667, 0.6667, 0.419], ["Si", 0.8333, 0.0, 0.419], ["Si", 0.6667, 0.1667, 0.419], ["Si", 0.8333, 0.5, 0.419], ["Si", 0.0, 0.8333, 0.419], ["Si", 0.0, 0.3333, 0.419], ["C", 1.0, 0.5, 0.4059], ["C", 0.1667, 0.8333, 0.4059], ["C", 0.0, 0.0, 0.4059], ["C", 0.1667, 0.3333, 0.4059], ["C", 0.3333, 0.6667, 0.4059], ["C", 0.3333, 0.1667, 0.4059], ["C", 0.5, 0.5, 0.4059], ["C", 0.6667, 0.8333, 0.4059], ["C", 0.5, 1.0, 0.4059], ["C", 0.6667, 0.3333, 0.4059], ["C", 0.8333, 0.6667, 0.4059], ["C", 0.8333, 0.1667, 0.4059], ["Si", 1.0, 0.5, 0.3659], ["Si", 0.1667, 0.8333, 0.3659], ["Si", 0.0, 0.0, 0.3659], ["Si", 0.1667, 0.3333, 0.3659], ["Si", 0.3333, 0.6667, 0.3659], ["Si", 0.3333, 0.1667, 0.3659], ["Si", 0.5, 0.5, 0.3659], ["Si", 0.6667, 0.8333, 0.3659], ["Si", 0.5, 1.0, 0.3659], ["Si", 0.6667, 0.3333, 0.3659], ["Si", 0.8333, 0.6667, 0.3659], ["Si", 0.8333, 0.1667, 0.3659], ["C", 0.1667, 0.6667, 0.3526], ["C", 0.3333, 0.0, 0.3526], ["C", 0.1667, 0.1667, 0.3526], ["C", 0.3333, 0.5, 0.3526], ["C", 0.5, 0.8333, 0.3526], ["C", 0.5, 0.3333, 0.3526], ["C", 0.6667, 0.6667, 0.3526], ["C", 0.8333, 0.0, 0.3526], ["C", 0.6667, 0.1667, 0.3526], ["C", 0.8333, 0.5, 0.3526], ["C", 0.0, 0.8333, 0.3526], ["C", 0.0, 0.3333, 0.3526], ["H", 0.1667, 0.6667, 0.33], ["H", 0.3333, 0.0, 0.33], ["H", 0.1667, 0.1667, 0.33], ["H", 0.3333, 0.5, 0.33], ["H", 0.5, 0.8333, 0.33], ["H", 0.5, 0.3333, 0.33], ["H", 0.6667, 0.6667, 0.33], ["H", 0.8333, 0.0, 0.33], ["H", 0.6667, 0.1667, 0.33], ["H", 0.8333, 0.5, 0.33], ["H", 0.0, 0.8333, 0.33], ["H", 0.0, 0.3333, 0.33], ["Si", 0.9982, 0.5016, 0.9999], ["Si", 0.1719, 0.8383, 0.9996], ["Si", 0.9984, 0.9988, 0.9997], ["Si", 0.1666, 0.3383, 0.9994], ["Si", 0.3304, 0.6668, 1.0], ["Si", 0.3347, 0.1677, 0.9997], ["Si", 0.4995, 0.5037, 0.0002], ["Si", 0.6697, 0.8364, 0.0004], ["Si", 0.5042, 0.0021, 0.0005], ["Si", 0.6655, 0.3323, 0.0007], ["Si", 0.8315, 0.6628, 0.999], ["Si", 0.8348, 0.1711, 0.0006], ["C", 0.1657, 0.669, 0.0129], ["C", 0.3362, 0.003, 0.0133], ["C", 0.1664, 0.1678, 0.0119], ["C", 0.3328, 0.5017, 0.0135], ["C", 0.5, 0.8328, 0.013], ["C", 0.4992, 0.335, 0.0129], ["C", 0.6684, 0.6681, 0.013], ["C", 0.8355, 0.0028, 0.0134], ["C", 0.6678, 0.1685, 0.014], ["C", 0.8315, 0.4991, 0.0134], ["C", 0.9999, 0.8325, 0.0121], ["C", 0.0015, 0.337, 0.0134], ["Si", 0.1665, 0.6671, 0.053], ["Si", 0.3338, 0.0005, 0.0531], ["Si", 0.1665, 0.1669, 0.0527], ["Si", 0.3331, 0.5003, 0.0532], ["Si", 0.4998, 0.8329, 0.053], ["Si", 0.4997, 0.3335, 0.0531], ["Si", 0.6671, 0.6669, 0.053], ["Si", 0.8338, 0.0005, 0.0532], ["Si", 0.6669, 0.1671, 0.0535], ["Si", 0.833, 0.4999, 0.0532], ["Si", 0.9998, 0.8329, 0.0527], ["Si", 0.0005, 0.3342, 0.0531], ["C", 0.1667, 0.5, 0.0663], ["C", 0.3333, 0.8333, 0.0663], ["C", 0.1667, 1.0, 0.0663], ["C", 0.3333, 0.3333, 0.0663], ["C", 0.5, 0.6667, 0.0663], ["C", 0.5, 0.1667, 0.0663], ["C", 0.6667, 0.5, 0.0663], ["C", 0.8333, 0.8333, 0.0663], ["C", 0.6667, 1.0, 0.0663], ["C", 0.8333, 0.3333, 0.0663], ["C", 0.0, 0.6667, 0.0663], ["C", 0.0, 0.1667, 0.0663], ["Si", 0.1667, 0.5, 0.1063], ["Si", 0.3333, 0.8333, 0.1063], ["Si", 0.1667, 1.0, 0.1063], ["Si", 0.3333, 0.3333, 0.1063], ["Si", 0.5, 0.6667, 0.1063], ["Si", 0.5, 0.1667, 0.1063], ["Si", 0.6667, 0.5, 0.1063], ["Si", 0.8333, 0.8333, 0.1063], ["Si", 0.6667, 1.0, 0.1063], ["Si", 0.8333, 0.3333, 0.1063], ["Si", 0.0, 0.6667, 0.1063], ["Si", 0.0, 0.1667, 0.1063], ["C", 0.1667, 0.6667, 0.1196], ["C", 0.3333, 0.0, 0.1196], ["C", 0.1667, 0.1667, 0.1196], ["C", 0.3333, 0.5, 0.1196], ["C", 0.5, 0.8333, 0.1196], ["C", 0.5, 0.3333, 0.1196], ["C", 0.6667, 0.6667, 0.1196], ["C", 0.8333, 0.0, 0.1196], ["C", 0.6667, 0.1667, 0.1196], ["C", 0.8333, 0.5, 0.1196], ["C", 0.0, 0.8333, 0.1196], ["C", 0.0, 0.3333, 0.1196], ["Si", 0.1667, 0.6667, 0.1595], ["Si", 0.3333, 0.0, 0.1595], ["Si", 0.1667, 0.1667, 0.1595], ["Si", 0.3333, 0.5, 0.1595], ["Si", 0.5, 0.8333, 0.1595], ["Si", 0.5, 0.3333, 0.1595], ["Si", 0.6667, 0.6667, 0.1595], ["Si", 0.8333, 0.0, 0.1595], ["Si", 0.6667, 0.1667, 0.1595], ["Si", 0.8333, 0.5, 0.1595], ["Si", 0.0, 0.8333, 0.1595], ["Si", 0.0, 0.3333, 0.1595], ["C", 1.0, 0.5, 0.1726], ["C", 0.1667, 0.8333, 0.1726], ["C", 0.0, 0.0, 0.1726], ["C", 0.1667, 0.3333, 0.1726], ["C", 0.3333, 0.6667, 0.1726], ["C", 0.3333, 0.1667, 0.1726], ["C", 0.5, 0.5, 0.1726], ["C", 0.6667, 0.8333, 0.1726], ["C", 0.5, 1.0, 0.1726], ["C", 0.6667, 0.3333, 0.1726], ["C", 0.8333, 0.6667, 0.1726], ["C", 0.8333, 0.1667, 0.1726], ["Si", 1.0, 0.5, 0.2126], ["Si", 0.1667, 0.8333, 0.2126], ["Si", 0.0, 0.0, 0.2126], ["Si", 0.1667, 0.3333, 0.2126], ["Si", 0.3333, 0.6667, 0.2126], ["Si", 0.3333, 0.1667, 0.2126], ["Si", 0.5, 0.5, 0.2126], ["Si", 0.6667, 0.8333, 0.2126], ["Si", 0.5, 1.0, 0.2126], ["Si", 0.6667, 0.3333, 0.2126], ["Si", 0.8333, 0.6667, 0.2126], ["Si", 0.8333, 0.1667, 0.2126], ["C", 0.1667, 0.6667, 0.2259], ["C", 0.3333, 0.0, 0.2259], ["C", 0.1667, 0.1667, 0.2259], ["C", 0.3333, 0.5, 0.2259], ["C", 0.5, 0.8333, 0.2259], ["C", 0.5, 0.3333, 0.2259], ["C", 0.6667, 0.6667, 0.2259], ["C", 0.8333, 0.0, 0.2259], ["C", 0.6667, 0.1667, 0.2259], ["C", 0.8333, 0.5, 0.2259], ["C", 0.0, 0.8333, 0.2259], ["C", 0.0, 0.3333, 0.2259], ["H", 0.1667, 0.6667, 0.2485], ["H", 0.3333, 0.0, 0.2485], ["H", 0.1667, 0.1667, 0.2485], ["H", 0.3333, 0.5, 0.2485], ["H", 0.5, 0.8333, 0.2485], ["H", 0.5, 0.3333, 0.2485], ["H", 0.6667, 0.6667, 0.2485], ["H", 0.8333, 0.0, 0.2485], ["H", 0.6667, 0.1667, 0.2485], ["H", 0.8333, 0.5, 0.2485], ["H", 0.0, 0.8333, 0.2485], ["H", 0.0, 0.3333, 0.2485], ["Zn", 0.3319, 0.5211, 0.7383], ["O", 0.934, 0.6752, 0.8463], ["O", 0.1653, 0.3442, 0.9646], ["O", 0.647, 0.5203, 0.6652], ["Zn", 0.5511, 0.2856, 0.8162], ["Zn", 0.5774, 0.9294, 0.905], ["O", 0.0083, 0.2886, 0.8648], ["O", 0.354, 0.131, 0.8713], ["Zn", 0.5034, 0.3478, 0.6368], ["O", 0.6241, 0.6937, 0.8155], ["Hf", 0.0658, 0.6903, 0.8132], ["O", 0.6799, 0.6745, 0.8703], ["Zn", 0.0189, 0.059, 0.6826], ["O", 0.1081, 0.5774, 0.845], ["O", 0.4986, 0.0639, 0.9119], ["O", 0.9464, 0.5483, 0.7826], ["Zn", 0.3926, 0.9563, 0.7929], ["O", 0.4466, 0.3203, 0.7844], ["O", 0.0122, 0.1904, 0.6577], ["O", 0.8344, 0.6503, 0.9641], ["Zn", 0.8186, 0.8045, 0.7045], ["Zn", 0.0018, 0.8047, 0.9462], ["Hf", 0.7065, 0.0812, 0.816], ["Zn", 0.995, 0.1217, 0.8476], ["Zn", 0.0093, 0.3458, 0.6369], ["O", 0.6238, 0.3137, 0.7234], ["Zn", 0.5661, 0.2807, 0.7606], ["O", 0.8047, 0.9784, 0.8327], ["O", 0.8936, 0.2652, 0.8019], ["O", 0.1104, 0.8412, 0.7549], ["O", 0.4997, 0.5097, 0.9656], ["O", 0.4872, 0.6805, 0.7629], ["O", 0.1585, 0.5186, 0.6614], ["O", 0.3979, 0.4278, 0.7122], ["O", 0.6647, 0.8359, 0.6133], ["Zn", 0.8242, 0.4925, 0.6393], ["O", 0.6673, 0.0234, 0.6557], ["O", 0.1404, 0.1432, 0.9092], ["Zn", 0.2161, 0.0419, 0.8428], ["O", 0.4708, 0.6696, 0.6612], ["Zn", 0.2237, 0.743, 0.7496], ["O", 0.5823, 0.3833, 0.8492], ["O", 0.4962, 0.0059, 0.6123], ["O", 0.7594, 0.994, 0.7715], ["O", 0.2217, 0.6113, 0.7205], ["Zn", 0.3098, 0.2752, 0.8884], ["Zn", 0.6183, 0.1593, 0.6397], ["O", 0.3219, 0.6589, 0.9654], ["O", 0.5127, 0.3776, 0.9072], ["Zn", 0.6745, 0.6877, 0.6395], ["Zn", 0.5372, 0.5919, 0.6921], ["Zn", 0.0172, 0.6307, 0.8808], ["O", 0.1917, 0.4236, 0.7689], ["O", 0.1784, 0.3499, 0.613], ["O", 0.1197, 0.1295, 0.7649], ["O", 0.514, 0.8905, 0.8134], ["O", 0.9606, 0.9975, 0.7196], ["Zn", 0.8325, 0.0219, 0.6366], ["O", 0.1605, 0.1676, 0.8222], ["Zn", 0.3218, 0.6856, 0.6852], ["Zn", 0.4951, 0.8503, 0.6358], ["O", 0.6775, 0.841, 0.9659], ["Zn", 0.19, 0.4827, 0.8745], ["O", 0.6603, 0.3295, 0.9655], ["O", 0.9447, 0.3055, 0.7303], ["O", 0.3149, 0.0812, 0.7111], ["Zn", 0.6431, 0.9242, 0.6881], ["O", 0.143, 0.0125, 0.6603], ["Zn", 0.8316, 0.4778, 0.942], ["Zn", 0.1768, 0.687, 0.636], ["Hf", 0.4183, 0.678, 0.8008], ["O", 0.4989, 0.7322, 0.9109], ["Hf", 0.5711, 0.2412, 0.8804], ["O", 0.5788, 0.1612, 0.7919], ["O", 0.4924, 0.2066, 0.6647], ["O", 0.6684, 0.3376, 0.6146], ["Zn", 0.5038, 0.3506, 0.9463], ["Zn", 0.1654, 0.1816, 0.9475], ["O", 0.3281, 0.8393, 0.6629], ["Zn", 0.4454, 0.2856, 0.7003], ["Zn", 0.4593, 0.044, 0.723], ["O", 0.9045, 0.7913, 0.7975], ["O", 0.332, 0.6777, 0.612], ["O", 0.8128, 0.6474, 0.7244], ["O", 0.7759, 0.0769, 0.9131], ["Zn", 0.8317, 0.0103, 0.9457], ["O", 0.8397, 0.1868, 0.6129], ["O", 0.0098, 0.951, 0.8589], ["Zn", 0.8955, 0.2782, 0.8973], ["Zn", 0.5019, 0.6852, 0.9489], ["Zn", 0.9332, 0.1213, 0.7476], ["O", 0.5123, 0.0096, 0.9663], ["O", 0.416, 0.9128, 0.7538], ["Zn", 0.7487, 0.4942, 0.6983], ["Hf", 0.8169, 0.7834, 0.8414], ["Zn", 0.5085, 0.5175, 0.8433], ["O", 0.8378, 0.8508, 0.6629], ["O", 0.1446, 0.8238, 0.6139], ["Zn", 0.0492, 0.4483, 0.6978], ["O", 0.8314, 0.172, 0.9664], ["Zn", 0.9138, 0.6746, 0.7577], ["Zn", 0.5341, 0.5804, 0.8978], ["O", 0.995, 0.9934, 0.9639], ["O", 0.184, 0.8561, 0.9648], ["Zn", 0.5871, 0.8851, 0.7459], ["O", 0.2401, 0.6951, 0.7925], ["Zn", 0.3174, 0.0124, 0.6678], ["O", 0.8337, 0.6649, 0.6153], ["O", 0.9937, 0.5031, 0.9654], ["Zn", 0.1428, 0.011, 0.7327], ["O", 0.8565, 0.4143, 0.6779], ["O", 0.6384, 0.0526, 0.7168], ["O", 0.6241, 0.7807, 0.7125], ["O", 0.0755, 0.5006, 0.9052], ["O", 0.3544, 0.4626, 0.8755], ["Zn", 0.1536, 0.5139, 0.9428], ["Zn", 0.6744, 0.1648, 0.9413], ["Zn", 0.1601, 0.1663, 0.633], ["O", 0.4983, 0.5065, 0.6143], ["Zn", 0.9953, 0.4008, 0.7687], ["Zn", 0.0758, 0.9556, 0.896], ["O", 0.6626, 0.1653, 0.8516], ["Zn", 0.3303, 0.5198, 0.6353], ["Zn", 0.0853, 0.9671, 0.7879], ["O", 0.0397, 0.7753, 0.9085], ["O", 0.2111, 0.9175, 0.8127], ["Zn", 0.9813, 0.3843, 0.8323], ["Zn", 0.7398, 0.8161, 0.7844], ["Zn", 0.3546, 0.9876, 0.9425], ["Hf", 0.2565, 0.3072, 0.791], ["O", 0.99, 0.0048, 0.6116], ["O", 0.3368, 0.1702, 0.9641], ["O", 0.758, 0.3423, 0.9096], ["O", 0.9946, 0.5051, 0.6148], ["O", 0.3342, 0.19, 0.6135], ["Zn", 0.9971, 0.8532, 0.6364], ["O", 0.3424, 0.4819, 0.8185], ["Zn", 0.7653, 0.2514, 0.7084]]}, "structure_after_r2scan": {"lattice_angstrom": [[9.228, 5.328, 0.0], [-9.228, 5.328, 0.0], [0.0, 0.0, 47.373]], "sites_fractional": [["Si", 0.9984, 0.5007, 0.5795], ["Si", 0.1635, 0.8322, 0.5794], ["Si", 0.9969, 0.0007, 0.5772], ["Si", 0.1671, 0.3351, 0.5785], ["Si", 0.3338, 0.668, 0.5775], ["Si", 0.332, 0.1685, 0.5789], ["Si", 0.5002, 0.4994, 0.579], ["Si", 0.6651, 0.8332, 0.5783], ["Si", 0.4982, 0.0008, 0.5785], ["Si", 0.6656, 0.3313, 0.578], ["Si", 0.8328, 0.6685, 0.5782], ["Si", 0.8324, 0.17, 0.579], ["C", 0.1651, 0.6663, 0.5657], ["C", 0.3304, 0.0, 0.566], ["C", 0.1654, 0.1677, 0.5652], ["C", 0.3344, 0.5006, 0.5654], ["C", 0.4994, 0.8343, 0.565], ["C", 0.5001, 0.3336, 0.5654], ["C", 0.6657, 0.6664, 0.5655], ["C", 0.8308, 0.0018, 0.5652], ["C", 0.6658, 0.1668, 0.565], ["C", 0.8327, 0.5007, 0.5658], ["C", 0.9989, 0.834, 0.5651], ["C", 0.0001, 0.3356, 0.5659], ["Si", 0.1661, 0.6664, 0.5256], ["Si", 0.3324, 0.9998, 0.5258], ["Si", 0.1665, 0.1669, 0.5254], ["Si", 0.3337, 0.4999, 0.5254], ["Si", 0.5, 0.8336, 0.5253], ["Si", 0.5, 0.3333, 0.5255], ["Si", 0.6663, 0.6663, 0.5255], ["Si", 0.8325, 0.0005, 0.5254], ["Si", 0.6665, 0.1664, 0.5254], ["Si", 0.8334, 0.5, 0.5256], ["Si", 1.0, 0.8334, 0.5253], ["Si", 0.0, 0.3339, 0.5257], ["C", 0.1667, 0.5, 0.5122], ["C", 0.3333, 0.8333, 0.5122], ["C", 0.1667, 1.0, 0.5122], ["C", 0.3333, 0.3333, 0.5122], ["C", 0.5, 0.6667, 0.5122], ["C", 0.5, 0.1667, 0.5122], ["C", 0.6667, 0.5, 0.5122], ["C", 0.8333, 0.8333, 0.5122], ["C", 0.6667, 1.0, 0.5122], ["C", 0.8333, 0.3333, 0.5122], ["C", 0.0, 0.6667, 0.5122], ["C", 0.0, 0.1667, 0.5122], ["Si", 0.1667, 0.5, 0.4722], ["Si", 0.3333, 0.8333, 0.4722], ["Si", 0.1667, 1.0, 0.4722], ["Si", 0.3333, 0.3333, 0.4722], ["Si", 0.5, 0.6667, 0.4722], ["Si", 0.5, 0.1667, 0.4722], ["Si", 0.6667, 0.5, 0.4722], ["Si", 0.8333, 0.8333, 0.4722], ["Si", 0.6667, 1.0, 0.4722], ["Si", 0.8333, 0.3333, 0.4722], ["Si", 0.0, 0.6667, 0.4722], ["Si", 0.0, 0.1667, 0.4722], ["C", 0.1667, 0.6667, 0.4589], ["C", 0.3333, 0.0, 0.4589], ["C", 0.1667, 0.1667, 0.4589], ["C", 0.3333, 0.5, 0.4589], ["C", 0.5, 0.8333, 0.4589], ["C", 0.5, 0.3333, 0.4589], ["C", 0.6667, 0.6667, 0.4589], ["C", 0.8333, 0.0, 0.4589], ["C", 0.6667, 0.1667, 0.4589], ["C", 0.8333, 0.5, 0.4589], ["C", 0.0, 0.8333, 0.4589], ["C", 0.0, 0.3333, 0.4589], ["Si", 0.1667, 0.6667, 0.419], ["Si", 0.3333, 0.0, 0.419], ["Si", 0.1667, 0.1667, 0.419], ["Si", 0.3333, 0.5, 0.419], ["Si", 0.5, 0.8333, 0.419], ["Si", 0.5, 0.3333, 0.419], ["Si", 0.6667, 0.6667, 0.419], ["Si", 0.8333, 0.0, 0.419], ["Si", 0.6667, 0.1667, 0.419], ["Si", 0.8333, 0.5, 0.419], ["Si", 0.0, 0.8333, 0.419], ["Si", 0.0, 0.3333, 0.419], ["C", 1.0, 0.5, 0.4059], ["C", 0.1667, 0.8333, 0.4059], ["C", 0.0, 0.0, 0.4059], ["C", 0.1667, 0.3333, 0.4059], ["C", 0.3333, 0.6667, 0.4059], ["C", 0.3333, 0.1667, 0.4059], ["C", 0.5, 0.5, 0.4059], ["C", 0.6667, 0.8333, 0.4059], ["C", 0.5, 1.0, 0.4059], ["C", 0.6667, 0.3333, 0.4059], ["C", 0.8333, 0.6667, 0.4059], ["C", 0.8333, 0.1667, 0.4059], ["Si", 1.0, 0.5, 0.3659], ["Si", 0.1667, 0.8333, 0.3659], ["Si", 0.0, 0.0, 0.3659], ["Si", 0.1667, 0.3333, 0.3659], ["Si", 0.3333, 0.6667, 0.3659], ["Si", 0.3333, 0.1667, 0.3659], ["Si", 0.5, 0.5, 0.3659], ["Si", 0.6667, 0.8333, 0.3659], ["Si", 0.5, 1.0, 0.3659], ["Si", 0.6667, 0.3333, 0.3659], ["Si", 0.8333, 0.6667, 0.3659], ["Si", 0.8333, 0.1667, 0.3659], ["C", 0.1667, 0.6667, 0.3526], ["C", 0.3333, 0.0, 0.3526], ["C", 0.1667, 0.1667, 0.3526], ["C", 0.3333, 0.5, 0.3526], ["C", 0.5, 0.8333, 0.3526], ["C", 0.5, 0.3333, 0.3526], ["C", 0.6667, 0.6667, 0.3526], ["C", 0.8333, 0.0, 0.3526], ["C", 0.6667, 0.1667, 0.3526], ["C", 0.8333, 0.5, 0.3526], ["C", 0.0, 0.8333, 0.3526], ["C", 0.0, 0.3333, 0.3526], ["H", 0.1667, 0.6667, 0.33], ["H", 0.3333, 0.0, 0.33], ["H", 0.1667, 0.1667, 0.33], ["H", 0.3333, 0.5, 0.33], ["H", 0.5, 0.8333, 0.33], ["H", 0.5, 0.3333, 0.33], ["H", 0.6667, 0.6667, 0.33], ["H", 0.8333, 0.0, 0.33], ["H", 0.6667, 0.1667, 0.33], ["H", 0.8333, 0.5, 0.33], ["H", 0.0, 0.8333, 0.33], ["H", 0.0, 0.3333, 0.33], ["Si", 0.9997, 0.4995, 0.9999], ["Si", 0.1726, 0.8359, 0.0007], ["Si", 0.9999, 0.9962, 0.9999], ["Si", 0.1665, 0.3339, 0.9994], ["Si", 0.332, 0.6657, 0.9997], ["Si", 0.3342, 0.1656, 0.0001], ["Si", 0.5001, 0.4997, 0.9998], ["Si", 0.6688, 0.8338, 0.0003], ["Si", 0.501, 0.9988, 0.0006], ["Si", 0.6654, 0.3292, 0.0008], ["Si", 0.833, 0.6614, 0.9983], ["Si", 0.8338, 0.1667, 0.0001], ["C", 0.1668, 0.666, 0.0131], ["C", 0.3359, 0.0014, 0.0139], ["C", 0.1662, 0.1655, 0.0125], ["C", 0.3334, 0.4995, 0.0129], ["C", 0.4999, 0.8311, 0.0131], ["C", 0.5002, 0.333, 0.0131], ["C", 0.6686, 0.6657, 0.0125], ["C", 0.8354, 0.0001, 0.0132], ["C", 0.6673, 0.1652, 0.0138], ["C", 0.8324, 0.4974, 0.0129], ["C", 0.0, 0.8299, 0.0123], ["C", 0.0007, 0.3337, 0.013], ["Si", 0.1668, 0.6663, 0.053], ["Si", 0.3339, 0.0005, 0.0534], ["Si", 0.1663, 0.1665, 0.0528], ["Si", 0.3332, 0.5, 0.0529], ["Si", 0.4997, 0.8325, 0.053], ["Si", 0.4999, 0.3333, 0.0531], ["Si", 0.6672, 0.6663, 0.0527], ["Si", 0.8338, 0.0001, 0.053], ["Si", 0.6668, 0.1664, 0.0533], ["Si", 0.8331, 0.4997, 0.053], ["Si", 0.9994, 0.8323, 0.0527], ["Si", 0.0002, 0.3334, 0.0529], ["C", 0.1667, 0.5, 0.0663], ["C", 0.3333, 0.8333, 0.0663], ["C", 0.1667, 1.0, 0.0663], ["C", 0.3333, 0.3333, 0.0663], ["C", 0.5, 0.6667, 0.0663], ["C", 0.5, 0.1667, 0.0663], ["C", 0.6667, 0.5, 0.0663], ["C", 0.8333, 0.8333, 0.0663], ["C", 0.6667, 1.0, 0.0663], ["C", 0.8333, 0.3333, 0.0663], ["C", 0.0, 0.6667, 0.0663], ["C", 0.0, 0.1667, 0.0663], ["Si", 0.1667, 0.5, 0.1063], ["Si", 0.3333, 0.8333, 0.1063], ["Si", 0.1667, 1.0, 0.1063], ["Si", 0.3333, 0.3333, 0.1063], ["Si", 0.5, 0.6667, 0.1063], ["Si", 0.5, 0.1667, 0.1063], ["Si", 0.6667, 0.5, 0.1063], ["Si", 0.8333, 0.8333, 0.1063], ["Si", 0.6667, 1.0, 0.1063], ["Si", 0.8333, 0.3333, 0.1063], ["Si", 0.0, 0.6667, 0.1063], ["Si", 0.0, 0.1667, 0.1063], ["C", 0.1667, 0.6667, 0.1196], ["C", 0.3333, 0.0, 0.1196], ["C", 0.1667, 0.1667, 0.1196], ["C", 0.3333, 0.5, 0.1196], ["C", 0.5, 0.8333, 0.1196], ["C", 0.5, 0.3333, 0.1196], ["C", 0.6667, 0.6667, 0.1196], ["C", 0.8333, 0.0, 0.1196], ["C", 0.6667, 0.1667, 0.1196], ["C", 0.8333, 0.5, 0.1196], ["C", 0.0, 0.8333, 0.1196], ["C", 0.0, 0.3333, 0.1196], ["Si", 0.1667, 0.6667, 0.1595], ["Si", 0.3333, 0.0, 0.1595], ["Si", 0.1667, 0.1667, 0.1595], ["Si", 0.3333, 0.5, 0.1595], ["Si", 0.5, 0.8333, 0.1595], ["Si", 0.5, 0.3333, 0.1595], ["Si", 0.6667, 0.6667, 0.1595], ["Si", 0.8333, 0.0, 0.1595], ["Si", 0.6667, 0.1667, 0.1595], ["Si", 0.8333, 0.5, 0.1595], ["Si", 0.0, 0.8333, 0.1595], ["Si", 0.0, 0.3333, 0.1595], ["C", 1.0, 0.5, 0.1726], ["C", 0.1667, 0.8333, 0.1726], ["C", 0.0, 0.0, 0.1726], ["C", 0.1667, 0.3333, 0.1726], ["C", 0.3333, 0.6667, 0.1726], ["C", 0.3333, 0.1667, 0.1726], ["C", 0.5, 0.5, 0.1726], ["C", 0.6667, 0.8333, 0.1726], ["C", 0.5, 1.0, 0.1726], ["C", 0.6667, 0.3333, 0.1726], ["C", 0.8333, 0.6667, 0.1726], ["C", 0.8333, 0.1667, 0.1726], ["Si", 1.0, 0.5, 0.2126], ["Si", 0.1667, 0.8333, 0.2126], ["Si", 0.0, 0.0, 0.2126], ["Si", 0.1667, 0.3333, 0.2126], ["Si", 0.3333, 0.6667, 0.2126], ["Si", 0.3333, 0.1667, 0.2126], ["Si", 0.5, 0.5, 0.2126], ["Si", 0.6667, 0.8333, 0.2126], ["Si", 0.5, 1.0, 0.2126], ["Si", 0.6667, 0.3333, 0.2126], ["Si", 0.8333, 0.6667, 0.2126], ["Si", 0.8333, 0.1667, 0.2126], ["C", 0.1667, 0.6667, 0.2259], ["C", 0.3333, 0.0, 0.2259], ["C", 0.1667, 0.1667, 0.2259], ["C", 0.3333, 0.5, 0.2259], ["C", 0.5, 0.8333, 0.2259], ["C", 0.5, 0.3333, 0.2259], ["C", 0.6667, 0.6667, 0.2259], ["C", 0.8333, 0.0, 0.2259], ["C", 0.6667, 0.1667, 0.2259], ["C", 0.8333, 0.5, 0.2259], ["C", 0.0, 0.8333, 0.2259], ["C", 0.0, 0.3333, 0.2259], ["H", 0.1667, 0.6667, 0.2485], ["H", 0.3333, 0.0, 0.2485], ["H", 0.1667, 0.1667, 0.2485], ["H", 0.3333, 0.5, 0.2485], ["H", 0.5, 0.8333, 0.2485], ["H", 0.5, 0.3333, 0.2485], ["H", 0.6667, 0.6667, 0.2485], ["H", 0.8333, 0.0, 0.2485], ["H", 0.6667, 0.1667, 0.2485], ["H", 0.8333, 0.5, 0.2485], ["H", 0.0, 0.8333, 0.2485], ["H", 0.0, 0.3333, 0.2485], ["Zn", 0.3465, 0.4729, 0.738], ["O", 0.9842, 0.6498, 0.8503], ["O", 0.1645, 0.3361, 0.9644], ["O", 0.679, 0.4977, 0.6628], ["Zn", 0.5688, 0.2443, 0.816], ["Zn", 0.6086, 0.9086, 0.9023], ["O", 0.0318, 0.261, 0.8665], ["O", 0.358, 0.0939, 0.874], ["Zn", 0.5053, 0.3264, 0.6357], ["O", 0.6597, 0.6609, 0.8171], ["Hf", 0.0984, 0.6522, 0.8136], ["O", 0.7168, 0.6338, 0.8727], ["Zn", 0.0176, 0.0354, 0.6828], ["O", 0.1488, 0.5396, 0.8419], ["O", 0.5086, 0.0212, 0.9111], ["O", 0.9768, 0.5072, 0.7825], ["Zn", 0.426, 0.9151, 0.7933], ["O", 0.4637, 0.2596, 0.7831], ["O", 0.012, 0.1718, 0.659], ["O", 0.839, 0.6475, 0.963], ["Zn", 0.8452, 0.7565, 0.7043], ["Zn", 0.0135, 0.7799, 0.9452], ["Hf", 0.7305, 0.0461, 0.8209], ["Zn", 0.0226, 0.0882, 0.8531], ["Zn", 0.9959, 0.3326, 0.6411], ["O", 0.6414, 0.2586, 0.7227], ["Zn", 0.5895, 0.2178, 0.7604], ["O", 0.8355, 0.9431, 0.8351], ["O", 0.9125, 0.2202, 0.8034], ["O", 0.1312, 0.7911, 0.7539], ["O", 0.5006, 0.501, 0.9649], ["O", 0.4982, 0.6339, 0.7618], ["O", 0.168, 0.4998, 0.6614], ["O", 0.4096, 0.3839, 0.7098], ["O", 0.6645, 0.8292, 0.613], ["Zn", 0.8187, 0.4993, 0.6334], ["O", 0.6666, 0.9957, 0.6568], ["O", 0.1636, 0.1368, 0.9088], ["Zn", 0.2363, 0.0059, 0.8417], ["O", 0.4842, 0.6459, 0.6623], ["Zn", 0.2594, 0.7038, 0.7509], ["O", 0.5942, 0.3358, 0.8495], ["O", 0.4994, 0.0013, 0.6126], ["O", 0.7904, 0.9464, 0.77], ["O", 0.2405, 0.5697, 0.7204], ["Zn", 0.3323, 0.2626, 0.8879], ["Zn", 0.6391, 0.1489, 0.6395], ["O", 0.3278, 0.6621, 0.9645], ["O", 0.5292, 0.3483, 0.9074], ["Zn", 0.672, 0.676, 0.6381], ["Zn", 0.5499, 0.5511, 0.6907], ["Zn", 0.0619, 0.6247, 0.885], ["O", 0.2066, 0.3669, 0.7684], ["O", 0.1721, 0.3398, 0.6134], ["O", 0.1474, 0.0776, 0.765], ["O", 0.5481, 0.8532, 0.8145], ["O", 0.9867, 0.9517, 0.7185], ["Zn", 0.8339, 0.0134, 0.6354], ["O", 0.1824, 0.1389, 0.8244], ["Zn", 0.3268, 0.6616, 0.6848], ["Zn", 0.4954, 0.8424, 0.6354], ["O", 0.6744, 0.8374, 0.9658], ["Zn", 0.2137, 0.4602, 0.8752], ["O", 0.6599, 0.3211, 0.9656], ["O", 0.9662, 0.2547, 0.7309], ["O", 0.3384, 0.0326, 0.7098], ["Zn", 0.6691, 0.8702, 0.6846], ["O", 0.1518, 0.003, 0.6599], ["Zn", 0.8292, 0.4501, 0.9429], ["Zn", 0.1767, 0.6723, 0.6354], ["Hf", 0.4546, 0.6411, 0.8008], ["O", 0.5158, 0.7097, 0.9094], ["Hf", 0.5806, 0.2045, 0.883], ["O", 0.6104, 0.121, 0.794], ["O", 0.5025, 0.1874, 0.6633], ["O", 0.6682, 0.328, 0.6132], ["Zn", 0.4988, 0.3344, 0.9469], ["Zn", 0.1666, 0.1715, 0.9473], ["O", 0.3279, 0.8135, 0.6626], ["Zn", 0.4612, 0.2413, 0.7017], ["Zn", 0.4846, 0.9936, 0.7202], ["O", 0.944, 0.7557, 0.8031], ["O", 0.3359, 0.6693, 0.6124], ["O", 0.8609, 0.5975, 0.7181], ["O", 0.8027, 0.049, 0.9105], ["Zn", 0.8394, 0.9999, 0.9464], ["O", 0.8345, 0.1806, 0.6138], ["O", 0.0414, 0.9199, 0.8634], ["Zn", 0.906, 0.2488, 0.8968], ["Zn", 0.5058, 0.6751, 0.9486], ["Zn", 0.9636, 0.0744, 0.7477], ["O", 0.503, 0.0006, 0.9663], ["O", 0.4475, 0.8793, 0.7538], ["Zn", 0.764, 0.4327, 0.6941], ["Hf", 0.8598, 0.7528, 0.8451], ["Zn", 0.5422, 0.4862, 0.8435], ["O", 0.8387, 0.8303, 0.6632], ["O", 0.1461, 0.8157, 0.6139], ["Zn", 0.0677, 0.4052, 0.699], ["O", 0.8289, 0.1632, 0.9656], ["Zn", 0.9482, 0.6073, 0.752], ["Zn", 0.5587, 0.5627, 0.8977], ["O", 0.9999, 0.9898, 0.9643], ["O", 0.1867, 0.8483, 0.9663], ["Zn", 0.6181, 0.836, 0.7451], ["O", 0.2743, 0.6613, 0.7924], ["Zn", 0.3232, 0.9924, 0.6657], ["O", 0.8335, 0.6703, 0.6135], ["O", 0.9997, 0.5023, 0.965], ["Zn", 0.1661, 0.962, 0.7309], ["O", 0.8731, 0.3441, 0.6788], ["O", 0.6597, 0.9917, 0.7153], ["O", 0.6538, 0.7304, 0.7119], ["O", 0.0991, 0.4859, 0.905], ["O", 0.3842, 0.4492, 0.8738], ["Zn", 0.1587, 0.5, 0.9441], ["Zn", 0.6642, 0.1406, 0.9426], ["Zn", 0.1615, 0.1603, 0.6336], ["O", 0.5022, 0.4975, 0.6144], ["Zn", 0.0109, 0.3465, 0.7693], ["Zn", 0.1617, 0.9652, 0.8974], ["O", 0.678, 0.1216, 0.8556], ["Zn", 0.3308, 0.5062, 0.635], ["Zn", 0.1168, 0.9127, 0.7859], ["O", 0.1287, 0.7869, 0.9126], ["O", 0.2461, 0.8814, 0.8133], ["Zn", 0.0214, 0.3468, 0.8313], ["Zn", 0.7937, 0.8012, 0.7904], ["Zn", 0.3444, 0.9084, 0.939], ["Hf", 0.2789, 0.2589, 0.7911], ["O", 0.9905, 0.0002, 0.6118], ["O", 0.3348, 0.1715, 0.9653], ["O", 0.7667, 0.3075, 0.9111], ["O", 0.992, 0.5016, 0.6154], ["O", 0.333, 0.1842, 0.6133], ["Zn", 0.0024, 0.8487, 0.6355], ["O", 0.3816, 0.442, 0.8159], ["Zn", 0.7862, 0.1896, 0.7077]]}, "definitions": "The barrier for holes is the channel's valence edge less the insulator's, and that for electrons is the insulator's conduction edge less the channel's. By our own rule, the glass's valence edge passes over one filled level for every 20 anions, which in oxides usually puts it 0.2 to 0.7 eV under the highest, and with nitrogen can put it further. Its conduction edge passes over up to as many empty levels that are spread over fewer than ten atoms.", "run_times": ["r²SCAN and HSE06 on the channel's crystal (8 atoms): 8 s on 16 vCPUs (Intel Xeon).", "melt, quench and vibrations of the glass with PET-MAD, 6 runs (134 atoms): 1,139 to 3,505 s each on 4 vCPUs (AMD EPYC, Intel Xeon).", "r²SCAN relaxation of the glass in the DFT code, 6 runs (134 atoms): 157 to 312 s each on 16 vCPUs (AMD EPYC, Intel Xeon).", "levels of the glass in the DFT code, once with HSE06 and twice with dielectric-dependent PBE0, 6 runs (134 atoms): 590 to 1,061 s each on 16 vCPUs (AMD EPYC, Intel Xeon).", "melt and quench of the insulator on the channel with PET-MAD, 10 runs (306 atoms): 820 to 2,465 s each on 16 vCPUs (AMD EPYC, Intel Xeon).", "r²SCAN relaxation of the stack in the DFT code, 10 runs (402 atoms): 261 to 783 s each on 16 vCPUs (AMD EPYC, Intel Xeon)."]}